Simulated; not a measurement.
{"formula": "InCrF6", "space_group": "R-3", "property": "orbital make-up of the electronic states", "method": {"name": "r²SCAN+U (U = 1 eV on Cr), with Löwdin's projections of the states", "program": "our DFT code", "known_error": "In our tests on eleven compounds of Cr to Ni, VASP's U, which acts on other orbitals than our DFT code's, gave the d states 1 to 9 points more of the valence edge, in one made the lowest empty state another band's, and moved the d states' centre up by up to 0.4 eV and the anion's p down by up to 0.6 in the five where those were compared, while another choice of orbitals often changes a share by 10 to 60% of itself."}, "notes": ["Our DFT code projects the states on free atoms' orbitals, made orthogonal by Löwdin's method, and our own script averages over energy, so counts and shares are approximate.", "A shell's centre is the mean energy of the middle 80% of its filled states, over all its element's atoms, and its marks are the means around their 10% and 90% points. Its count includes its share of the bonds, so a formally empty shell has one too.", "What a shell has below the lowest energy that is counted, as in the 2s bands of N, O and F, is left out, so its count can be short.", "Energies are from the valence-band top, and states are counted down to −12 eV, or −17 for In 5s. A shell may have gaps between its marks, so its centre is a mean and needn't be a level. Weight in a distant band can pull a mark far out, and the centre too.", "The U lowers the filled states of the shell that it acts on and raises the empty ones, so these figures depend on its size.", "The shares of the highest filled and the lowest empty state are means over any states that are degenerate with them. Those within 0.3 eV can differ, since a flatter band nearby can outweigh that state.", "The rest of the states lies in shells that aren't named, such as most elements' outer s, or in no orbital, as between the atoms. Most metals' empty p shells aren't projected on, so their neighbours' counts and shares take in part of that weight.", "These states are calculated without spin–orbit coupling, which would split In 5p.", "The remaining notes are on the crystal's structure and ground state.", "In our tests on five chlorides and bromides, the gap in r²SCAN with a U was up to 1.5 eV too narrow. We have tested no fluoride, whose gap may be several eV too narrow.", "r²SCAN+U can choose the wrong magnetic order, or give one to a crystal that really has none."], "caution": "The crystal's structure or ground state is in some doubt; see the notes after the results.", "structure": {"cell": {"a": 5.101, "c": 13.919}, "sites": [["In", "3a", 0, 0, 0], ["Cr", "3b", 0, 0, 0.5], ["F", "18f", 0.0171, 0.3747, 0.2466]], "relaxed_in": "r²SCAN+U (U = 1 eV on Cr)", "starting_structure": "a calculated one, made by putting other elements into a structure from the Materials Project or the Crystallography Open Database and relaxing it with the learned potential PET-OMat"}, "values": {"filled_shells": {"In 5s": {"electrons_per_atom": 0.4, "centre_eV": -6.46, "lower_mark_eV": -6.7, "upper_mark_eV": -4.6}, "In 5p": {"electrons_per_atom": 0.5, "centre_eV": -4.68, "lower_mark_eV": -5.5, "upper_mark_eV": -2.5}, "Cr 3d": {"electrons_per_atom": 3.8, "centre_eV": -1.97, "lower_mark_eV": -5.0, "upper_mark_eV": -0.1}, "F 2p": {"electrons_per_atom": 5.6, "centre_eV": -3.51, "lower_mark_eV": -5.4, "upper_mark_eV": -2.4}}, "shares_within_0.3_eV_of_the_valence_band_top_percent": {"Cr 3d": 69, "F 2p": 27, "In 5p": 1, "the rest": 3}, "shares_within_0.3_eV_of_the_conduction_band_bottom_percent": {"Cr 3d": 66, "F 2p": 13, "In 5s": 11, "the rest": 10}, "shares_of_the_highest_filled_state_percent": {"Cr 3d": 66, "F 2p": 32, "the rest": 2}, "shares_of_the_lowest_empty_state_percent": {"Cr 3d": 65, "In 5s": 12, "F 2p": 11, "the rest": 11}, "other_spins_edge_below_the_valence_band_top_eV": 2.25, "other_spins_edge_above_the_conduction_band_bottom_eV": 0.75, "top_and_bottom_have_opposite_spins": false}, "ground_state": {"method": "r²SCAN+U", "program": "our DFT code", "energy_above_hull_meV_per_atom": 0, "magnetic_order": "ferromagnetic", "kind_of_order_is_decided_in_this_method": false}, "notes_on_the_results": {"notes": ["The remaining notes are on the crystal's structure and ground state.", "The magnetic order is undecided, since the lowest states are too close to rank with confidence.", "The gap depends on the order: in r²SCAN+U and on the same k-points, another state, with opposed spins and no net moment, has a gap that is 0.21 eV wider."]}, "run_times": {"this_property": ["Our DFT code, r²SCAN+U single point with density of states (8 atoms, 6×6×6 k-mesh, 13×13×13 k-mesh for the density of states, spin-polarised): 21 s on 16 vCPUs (AMD EPYC)."]}}